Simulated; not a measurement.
{"step": "NiCp(NO)* → Ni(Cp)* + NO*", "covered_by": "Si*, 3 in the cell, or 2.6 a nm²", "abbreviations": {"Cp": "cyclopentadienyl, C5H5"}, "face": "NiSi(111)", "about": "Part of a network of reactions for the thermal atomic layer deposition of NiSi on itself. The slab was cut from the crystal at rev-vdW-DF2's lattice (a = 5.156, b = 3.364, c = 5.600 Å), and is 8.2 Å thick, with its lowest 57% of atoms held and Ni and Si outermost. In rev-vdW-DF2 it had the lowest surface energy, by only 1 to 3%, of 39 endings of 9 low-index faces that aren't polar, each in its smallest cell, at chemical potentials midway between those of the film's equilibria with its two neighbouring solids. In rev-vdW-DF2's tests of this slab with Cl, CO and an adatom, a finer k-mesh than the energies' moved an energy of adsorption by up to 0.01 eV (0.8%), a wider cell (where the site was the same) by 0.009 eV (0.7%), and more held layers by 0.03 eV (2.3%), where the percentages are of those energies' mean size.", "method": "Plane-wave PAW DFT in our DFT code. rev-vdW-DF2 made the structures and vibrations, from starts that learned potentials proposed, and r²SCAN+rVV10, optB88-vdW and RPBE are single points on those structures. optB88-vdW is close kin to rev-vdW-DF2, so their agreement shows little. RPBE has no dispersion, so it binds large fragments too weakly, to the slab and to each other. A star marks what is adsorbed. Energies are electronic, with no zero-point energy unless they say so. PET-MAD ran with D3 dispersion. The slab is Ni42Si48, with its lowest 51 atoms held, in a cell of 1.16 nm² by 25 Å, with a dipole correction. Its k-mesh is 2×2 shifted for structures and 3×3 shifted for energies, which are extrapolated from a Gaussian smearing of 0.2 eV. Each energy had a search for lower electronic states. rev-vdW-DF2's also tested for a magnet, and the other methods have spin only where it found one. In a bond or a structure the slab's atoms are marked (s) and the layer's (l), and z is from the slab's highest atom under the layer alone. Atoms count as bonded within 1.22 times the sum of their covalent radii plus 0.1 Å, and hollows of different stacking aren't told apart. Wavenumbers are with the slab held still, so by the reduced mass the stretch of a bond to one of its atoms is too low, by up to about half where that atom is much the lighter. The layer is held still too, so the stretch of a heavy atom's bond to one of its light atoms can be several times too low. The layer serves as the surface. Its atoms stay near their places in the lowest arrangement found in which all touch the slab, and none of the slab's moves by over about 1.8 Å. Each energy is taken against that layer alone. Whatever the equation names is added to the whole layer. Whether such a layer would form, or last at a process's temperature, isn't tested here. Each reactant and product is at its lowest found, in a cell of its own with the whole layer.", "the_layer_alone_in_rev-vdW-DF2": {"copies_by_their_bonds": {"Si to 2 Ni and 3 Si": 3}}, "search": "The learned potential PET-MAD began 18 scans and 40 guesses with the bonds half made, and refined the lowest. DFT tried 3 of its lowest paths, and a lower one may exist. Moves between sites are taken to be faster than the step.", "known_errors": ["Against 15 barriers of small molecules on Ru, Rh, Ir and NiAl, derived from measurements (three are those of functionals that match molecular beams, one of them RPBE), the mean absolute error was 0.41 eV (46% of the mean size) in rev-vdW-DF2, 0.50 (55%) in r²SCAN+rVV10, 0.35 (39%) in optB88-vdW and 0.16 (18%) in RPBE. On average rev-vdW-DF2 put the 7 from the gas 0.56 eV (77%) too low, the 5 splittings on the surface 0.29 eV (31%) too low and the 3 recombinations 0.28 eV (22%) too high. In rev-vdW-DF2, 29 differences between them of over 0.2 eV (0.87 on average) were 58% off, and 86% had the right sign. So rev-vdW-DF2 missed our pass mark (0.2 eV and 25%, with differences under 50% off and 85% right in sign). RPBE met it. Trends between faces are barely tested. No measured case had a halogen, a precursor or a large ligand, or was on Mo or a silicide.", "In all 26 whole reactions that were checked against tabulated enthalpies (of metal halides, carbonyls and RuO₄), all four methods put the way from the gaseous precursor to the film too far uphill, by a mean 1.6 to 1.9 eV a molecule (47% to 57% of the mean size). Their spread doesn't show this error, and how it's shared among the steps is unknown.", "That check is of clean faces. Among spectators only two values were checked, water's binding among O on Ru and CO's barrier to burning among O on Rh (with 0.44 of a layer, against the measured 0.5), and the mean absolute error was 0.18 eV (20% of the mean size) in rev-vdW-DF2, 0.33 (37%) in r²SCAN+rVV10, 0.18 (21%) in optB88-vdW and 0.27 (30%) in RPBE. These are too few for a pass.", "A lower arrangement may exist. A fragment that is no step's reactant has seldom had such a start.", "Of 161 random states and tops on covered faces, a search twice as long from another seed found one lower by over 0.1 eV for 29 (18%), by 1.12 eV at most, and only a higher one for 25. It found one for 1 of the 2 that had none.", "In 14 random cases with no spin in the narrower cells, VASP's r²SCAN+rVV10 gave the saddles' heights over their two ends within 0.008 eV of this program's on average (1.0% of their mean size), and 0.04 eV at worst."], "outcome": "The top is a saddle that was converged on DFT's forces, with a negative curvature along its mode. DFT relaxations from its two sides gave the structures before and after it. Those could stop at 0.05 eV/Å, so either may be a shelf and no true minimum.", "top_above_the_reactants_eV": {"covered": {"rev-vdW-DF2": 0.24, "r²SCAN+rVV10": 0.22, "optB88-vdW": 0.19}, "clean": {"rev-vdW-DF2": 0.27, "r²SCAN+rVV10": 0.36, "optB88-vdW": 0.28, "RPBE": 0.31}}, "top_above_the_free_molecule_eV": {"covered": {"rev-vdW-DF2": -1.65, "r²SCAN+rVV10": -2.11, "optB88-vdW": -1.79, "RPBE": -0.23, "range": "1.88 eV, 130% of their mean size (0.46 eV without RPBE)", "signs": "agree"}, "clean": {"rev-vdW-DF2": -2.5, "r²SCAN+rVV10": -2.9, "optB88-vdW": -2.57, "RPBE": -1.02}}, "rise_of_the_top_from_the_clean_face_eV": {"rev-vdW-DF2": 0.85, "r²SCAN+rVV10": 0.8, "optB88-vdW": 0.79, "RPBE": 0.78, "range": "0.07 eV, 9% of their mean size (0.06 eV without RPBE)", "signs": "agree"}, "rates": {"about": "By transition-state theory, at kT/h over the highest in free energy of the top and the two sides, with no tunnelling, diffusion or count of equivalent paths. Where two fragments meet, a constant is per site, and is to be multiplied by both coverages. The adsorbate's atoms vibrate harmonically on a rigid slab, with imaginary modes and those under 50 cm⁻¹ raised to that, which understates the entropy of what is loosely bound. They leave out the layer's own vibrations and the entropy of its arrangements. The products apart have no energy here, so no rise to them is counted.", "°C": [200, 300, 400], "forward": {"rev-vdW-DF2_zero_point_change_to_the_top_eV": -0.02, "rev-vdW-DF2_prefactor_over_the_top_at_300_°C_per_s": "5.8e+12", "log10_rate_constant_per_s": {"rev-vdW-DF2": [10.4, 10.8, 11.1], "r²SCAN+rVV10": [10.7, 11.1, 11.3], "optB88-vdW": [11.0, 11.3, 11.6], "RPBE": [12.5, 12.6, 12.6], "range": [2.1, 1.8, 1.5], "range_without_RPBE": [0.6, 0.5, 0.5]}}, "from_the_gas": {"about": "Of an ideal gas that is trapped at every collision, and then either leaves or takes this step, on 15 sites a nm².", "collisions_per_site_and_s_at_10_Pa": [6500.0, 5900.0, 5500.0], "log10_chance_per_collision": {"rev-vdW-DF2": [0.0, 0.0, 0.0], "r²SCAN+rVV10": [0.0, 0.0, 0.0], "optB88-vdW": [0.0, 0.0, 0.0], "RPBE": [-2.8, -3.1, -3.3], "range": [2.8, 3.1, 3.3], "range_without_RPBE": [0.0, 0.0, 0.0]}}}, "in_rev-vdW-DF2": {"apart": {"NiCp(NO)*": "Ni to 1 Ni and 2 Si; N to 2 Si; O to 1 Si"}, "along_the_path": {"before": {"eV_against_the_top_on_the_structures_mesh": -0.29, "parting_Ni1–N12_Å": 2.01, "bonded": "Ni to 2 Si; N to 2 Si; O to 1 Si"}, "top": {"eV_against_the_top_on_the_structures_mesh": 0.0, "parting_Ni1–N12_Å": 2.76, "bonded": "Ni to 2 Si; N to 2 Si; O to 1 Si"}, "after": {"eV_against_the_top_on_the_structures_mesh": -0.29, "parting_Ni1–N12_Å": 4.27, "bonded": "Ni to 1 Ni and 3 Si; N to 2 Si; O to 1 Si"}}, "at_the_top": {"bonds_to_the_slab_Å": {"Ni1–Si(l)": [2.2], "Ni1–Si(s)": [2.21], "N12–Si(s)": [1.8, 1.89], "O13–Si(s)": [1.73]}, "own_bonds_Å": {"Ni1–C2": 2.12, "Ni1–C4": 2.13, "C2–C4": 1.43, "Ni1–C6": 2.13, "C4–C6": 1.43, "Ni1–C8": 2.13, "C6–C8": 1.43, "Ni1–C10": 2.11, "C2–C10": 1.44, "C8–C10": 1.43, "N12–O13": 1.47}, "bader_charge_e": -2.28, "bader_charges_e": {"Ni1": 0.08, "C2": -0.1, "C4": -0.1, "C6": -0.1, "C8": -0.09, "C10": -0.11, "N12": -1.22, "O13": -0.96}, "work_function_eV": {"the_layer_alone": 4.85, "with_it": 4.59}, "moment_of_the_cell_μB": 0.43, "wavenumbers_cm-1": "56i 33 50 54 150 158 222 280 302 304 361 389 555 564 571 610 762 780 788 800 810 812 873 880 990 996 1034 1035 1106 1244 1314 1317 1403 1408 3129 3134 3144 3146 3156", "structure_Å": "Ni1 0.00 0.00 1.90; C2 0.59 -1.08 3.63; H3 0.78 -2.15 3.63; C4 -0.67 -0.45 3.87; H5 -1.61 -0.96 4.09; C6 -0.50 0.96 3.74; H7 -1.27 1.72 3.84; C8 0.88 1.21 3.43; H9 1.32 2.18 3.24; C10 1.54 -0.05 3.34; H11 2.59 -0.20 3.10; N12 -0.62 2.38 0.64; O13 -0.75 3.69 1.28; Si(s) 0.78 -0.86 0.03; Si(l) -1.55 -0.26 0.36; Si(s) -1.96 1.89 -0.59; Si(s) 0.88 2.39 -0.37; Si(s) -0.95 4.64 -0.15"}}, "doubts": ["Some of these results are doubtful; see the notes after them."], "notes_on_the_results": {"doubts": ["In rev-vdW-DF2 1 of 5 starts of NiCp(NO)* didn't stay as they were. The lowest of those became Ni(Cp)* + NO*, 0.60 eV below the given state, which may be short-lived."]}, "run_times": ["a search for a fragment's layers with the learned potential PET-MAD (111 atoms): 1,681 s on 16 vCPUs (AMD EPYC).", "anneals by molecular dynamics, and relaxations with a learned potential, and not DFT (93 atoms): 109 s on one shared H100.", "relaxations with a learned potential, and not DFT (93 atoms): 1 s on one shared H100.", "rev-vdW-DF2 relaxation of a slab in our DFT code, 3 runs (93 atoms): 51 to 58 s each on 16 vCPUs (AMD EPYC).", "rev-vdW-DF2 single point on a slab in our DFT code, with a search for lower electronic states, 2 runs (93 atoms): 19 to 204 s each on 16 vCPUs (AMD EPYC).", "a search for a fragment's poses with the learned potential PET-MAD (106 atoms): 1,914 s on 16 vCPUs (Intel Xeon).", "a search for a step's saddles with the learned potential PET-MAD (106 atoms): 1,280 s on 16 vCPUs (AMD EPYC).", "rev-vdW-DF2 search for a saddle and its ends in our DFT code, with the learned potential PET-MAD choosing the steps (106 atoms): 3,095 s on 16 vCPUs (AMD EPYC).", "r²SCAN+rVV10 single point on a slab in our DFT code, with a search for lower electronic states (93 atoms): 116 s on 16 vCPUs (AMD EPYC).", "optB88-vdW single point on a slab in our DFT code, with a search for lower electronic states (93 atoms): 39 s on 16 vCPUs (AMD EPYC).", "RPBE single point on a slab in our DFT code, with a search for lower electronic states (93 atoms): 47 s on 16 vCPUs (AMD EPYC).", "rev-vdW-DF2 single point on a slab in our DFT code, with a search for lower electronic states (106 atoms): 185 s on 32 vCPUs (AMD EPYC).", "r²SCAN+rVV10 single point on a slab in our DFT code, with a search for lower electronic states (106 atoms): 251 s on 32 vCPUs (AMD EPYC).", "optB88-vdW single point on a slab in our DFT code, with a search for lower electronic states (106 atoms): 136 s on 32 vCPUs (AMD EPYC).", "RPBE single point on a slab in our DFT code, with a search for lower electronic states (106 atoms): 119 s on 32 vCPUs (AMD EPYC).", "rev-vdW-DF2 force constants of an adsorbate by finite differences in our DFT code, 3 runs (106 atoms): 736 to 1,505 s each on 16 vCPUs (AMD EPYC, Intel Xeon)."]}